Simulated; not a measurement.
{"formula": "Rb2SrMnBr6", "space_group": "Fm-3m", "property": "magnetocrystalline anisotropy and orbital moments", "method": {"name": "r²SCAN with spin–orbit coupling, in the projected form, by second variation", "program": "dft", "known_error": "On insulators with first-row d³ or high-spin d⁵ ions in our tests, it missed the measured anisotropy by up to 0.35 meV per magnetic atom. On eight of those in the DFT code, second variation missed by up to 0.13 meV, which was half of that crystal's measured value, and gave the wrong sign for one with a tiny anisotropy. r²SCAN has no unique form for spins that can tilt. On 60 random magnets with small cells, in the DFT code but with older PAW data and coarser k-meshes, the spin–orbit part in its multicollinear form, which we trust less, differed from the projected form's by a median of 21%, and had the other sign for 6. In the projected form, second variation came within 10% of self-consistent runs for 56 of the 58 of those that had both."}, "notes": ["In the calculated order, spins are opposed in half of the Mn–Mn pairs at 7.91 Å and in all at 11.19 Å. The real crystal's pattern can be another.", "Spin–orbit coupling is added to the collinear state by second variation. In r²SCAN the spin moments within atomic spheres are Mn ±4.49 μB. This calculation leaves out the U, so its moments and gap differ from the ground state's. Without spin–orbit coupling, and on a rough k-mesh, the gap is about 3.6 eV.", "The anisotropy is for 0 K, and includes the dipolar energy. We haven't tested the orbital moments against measurements.", "The remaining notes are on the crystal's structure and ground state.", "In our tests on five chlorides and bromides, the gap in r²SCAN with a U was up to 1.5 eV too narrow.", "r²SCAN+U+rVV10 can choose the wrong magnetic order, or give one to a crystal that really has none."], "caution": "Some of these results are doubtful; see the notes after them.", "structure": {"cell": {"a": 11.193}, "sites": [["Rb", "8c", 0.25, 0.25, 0.25], ["Sr", "4a", 0, 0, 0], ["Mn", "4b", 0.5, 0.5, 0.5], ["Br", "24e", 0.2627, 0, 0]], "relaxed_in": "r²SCAN+U+rVV10 (U = 1.7 eV on Mn)", "starting_structure": "a calculated one from the Alexandria database"}, "values": {"anisotropy_constant_MJ_per_m3": -0.0092, "anisotropy_energy_meV_per_magnetic_atom": -0.02, "easy_plane_at_right_angles_to": "[1 1 −1]", "direction_is_clear_of_the_known_error": false, "orbital_moments_μB": {"spins along [1 1 −1]": {"Mn": 0.012}, "spins along [1 −1 0]": {"Mn": 0.012}}}, "ground_state": {"method": "r²SCAN+U+rVV10", "program": "dft", "energy_above_hull_meV_per_atom": 59, "magnetic_order": "antiferromagnetic"}, "notes_on_the_results": {"notes": ["The spins come out lying in the plane at right angles to [1 1 −1]. Along [1 1 −1] they cost 0.0201 meV per magnetic atom more, so K = −0.0092 MJ/m³. K is less than semilocal functionals usually miss by in an insulator, so which direction is easier isn't settled. The order has less symmetry than the crystal, and this is for the domain whose spins are reversed by the shortest step along [110] and kept by that along [011].", "In meV per magnetic atom, the energy along [1 −1 0] less that along [1 1 −1] is made of +0.0001 from spin–orbit coupling in second variation and −0.0202 from the dipolar fields between the atoms (without a sample's shape). Half the change in each element's spin–orbit energy is Rb +0.0000, Sr +0.0001, Mn +0.0000, Br +0.0000. That splits what two elements cause together equally between them, and would add up to the first part if second order were exact.", "Orbital moments are means over a site's atoms, projected on orthogonalised (Löwdin) atomic orbitals, in second variation, and positive where parallel to the atom's spin.", "The dipolar part is summed over the spin density of the run without spin–orbit coupling. It leaves out each atom's field on itself, taking an atom to be all the points that lie nearest to it.", "In its projected form, r²SCAN sees the spin density only along the direction that is being tested, so a tilt of the spins away from that direction has no exchange field.", "The finest k-mesh has 128 points, with a smearing of 0.05 eV. The directions are compared by their free energies at that smearing. The PAW data and the cutoff, of 528 eV, are the defaults of the DFT code.", "The remaining notes are on the crystal's structure and ground state.", "The spins lie 7.9 Å or more apart and hardly couple, so they would be paramagnetic at all but the lowest temperatures."]}, "run_times": {"this_property": ["r²SCAN single point (20 atoms, 16 k-points, spin-polarised): 13 s on 8 vCPUs (Intel Xeon).", "NumPy and SciPy, dipolar sum over the spin density: 16 s on 8 vCPUs (Intel Xeon).", "r²SCAN single point with force-theorem magnetic anisotropy, continued from the converged state, 2 runs (20 atoms, 16 k-points, spin-polarised): 40 s and 1.8 min (128-point k-mesh for the non-self-consistent bands) on 8 vCPUs (Intel Xeon).", "Together these used 23 vCPU-minutes."]}}